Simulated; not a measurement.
{"formula": "NiFeSi2O6", "space_group": "C2/c", "property": "magnetic ground state among collinear orders", "method": {"name": "r²SCAN+U (U = 2.4 eV on Ni and 2.5 eV on Fe)", "program": "dft", "known_error": "On oxides and halides with a U in our tests, it told rightly whether a magnet has a net moment or is an antiferromagnet in 158 of 184, missed measured ordered moments by 0.3 μB on average, and gave an order to 10 of 11 that really have none. Its competing phases and elements may have used any of our builds. Put on one zero, their energies agreed within 0.13 meV per atom in nine of ten, but about one magnetic run in fifty ended in another state."}, "notes": ["The moments are spins alone, and a site's is that within a sphere whose radius is about 0.4 of its atom's shortest bond.", "A label such as O1 counts that element's sites, in the structure's order.", "In our tests on oxides, the gap in r²SCAN with a U missed measured ones by 0.5 eV on average, and was about as often too wide as too narrow."], "caution": "Some of these results are doubtful; see the notes after them.", "structure": {"cell": {"a": 9.546, "b": 8.905, "c": 5.065, "beta": 104.75}, "sites": [["Ni", "4e", 0, 0.0937, 0.25], ["Fe", "4e", 0, 0.7315, 0.25], ["Si", "8f", 0.2021, 0.4115, 0.276], ["O", "8f", 0.1221, 0.0872, 0.6425], ["O", "8f", 0.1227, 0.2627, 0.1349], ["O", "8f", 0.1478, 0.4497, 0.5539]], "relaxed_in": "r²SCAN+U (U = 2.4 eV on Ni and 2.5 eV on Fe)", "starting_structure": "a calculated one from the Open Quantum Materials Database"}, "values": {"magnetic_order": "antiferromagnetic", "kind_of_order_is_decided_in_this_method": true, "net_moment_μB_per_formula_unit": 0.0, "site_moments_μB": {"Ni": [1.72, -1.72], "Fe": [3.39, -3.39], "O1": [0.09, -0.09], "O2": [0.06, -0.06]}, "list_of_orders": [{"order": "the ground state's order (spins opposed in none of the Fe–Ni pairs at 2.97 Å, all of the Fe–Fe pairs at 4.81 Å and none at 4.84 Å)", "energy_meV_per_magnetic_atom": -2.2}, {"order": "spins opposed in none of the Fe–Ni pairs at 2.97 Å, half of the Fe–Fe pairs at 4.81 Å and all at 4.84 Å", "energy_meV_per_magnetic_atom": -1.3}, {"order": "parallel spins", "energy_meV_per_magnetic_atom": 0}, {"order": "spins opposed in all of the Fe–Ni pairs at 2.97 Å, all of the Fe–Fe pairs at 4.81 Å and all at 4.84 Å", "energy_meV_per_magnetic_atom": 4.1}, {"order": "Fe opposed to Ni (spins opposed in all of the Fe–Ni pairs at 2.97 Å, none of the Fe–Fe pairs at 4.81 Å and none at 4.84 Å)", "energy_meV_per_magnetic_atom": 4.4}]}, "ground_state": {"method": "r²SCAN+U", "program": "dft", "energy_above_hull_meV_per_atom": 4}, "notes_on_the_results": {"notes": ["By their coarse meshes of k-points, the list's energies can be several meV off.", "The lowest calculated mixture of competing phases rests on the fitted energy of Ni, with which that metal's compounds are usually off by 0.1 eV for each of its atoms, and seldom by over 0.3. Alloys and other metal-rich compounds of Ni are left out in r²SCAN+U, and one of them might lower the mixture.", "Spins are parallel out to 3.23 Å, and opposed in all of the Fe–Fe pairs at 4.81 Å and in none at 4.84 Å. The spins form alternating (100) layers, 4.6 Å apart.", "This is the lowest state found from 23 collinear starts. The list's distances and energies, per Ni or Fe atom, are from rougher runs with fewer k-points, on the structure relaxed from parallel spins. With the full k-points, and relaxed only where that promised a gain, this state lies 2.2 meV per Ni or Fe atom below parallel spins. Relaxing this order promised next to no gain, so its structure is the one to which the parallel start relaxed. The list leaves out further states, from +1.3 up.", "The electrons with a U may settle in several states, and this is the lowest that a search found in this cell."]}}